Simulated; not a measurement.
{"formula": "NbRuSb", "space_group": "F-43m", "property": "Bader charges", "method": {"name": "r²SCAN, with Bader's analysis of the density", "program": "our DFT code", "known_error": "In our tests on over 100 crystals, our DFT code's and VASP's mean charges of an element differed by 0.01 e in the median, and by about 0.3 e at most, in perchlorates, where our DFT code's match a calculation with all the electrons."}, "notes": ["A Bader charge is not an oxidation state: in a salt it's usually smaller, and in an alloy it also counts how the atoms share the space.", "Our own script averages the atoms' charges, and gives any maximum of the density on a bond between two like atoms of a non-metal or metalloid to those atoms.", "The values leave out spin–orbit coupling."], "caution": "The crystal's structure or ground state is in some doubt; see the notes after the results.", "structure": {"cell": {"a": 6.162}, "sites": [["Nb", "4a", 0, 0, 0], ["Ru", "4c", 0.25, 0.25, 0.25], ["Sb", "4b", 0.5, 0.5, 0.5]], "relaxed_in": "r²SCAN", "starting_structure": "a calculated one from the Materials Project"}, "values": {"mean_charges_e": {"Nb": 1.25, "Ru": -1.1, "Sb": -0.15}, "mean_basin_volumes_Å3": {"Nb": 15.4, "Ru": 20.1, "Sb": 23.0}}, "ground_state": {"method": "r²SCAN", "program": "our DFT code", "energy_above_hull_meV_per_atom": 0, "magnetic_order": "none"}, "notes_on_the_results": {"notes": ["The remaining notes are on the crystal's structure and ground state.", "Without spin–orbit coupling, a narrow gap in r²SCAN of a compound of Sb, Te, Hg or Tl can be too wide as well as too narrow."]}, "run_times": {"this_property": ["Our DFT code, r²SCAN single point with Bader charges (3 atoms, 9×9×9 k-mesh): 4 s on 4 vCPUs (AMD EPYC)."]}}